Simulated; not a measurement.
{"formula": "LaPtZnGa2", "space_group": "Imm2", "property": "orbital make-up of the electronic states", "method": {"name": "r²SCAN, with Löwdin's projections of the states", "program": "our DFT code", "known_error": "In our tests on 61 crystals, our DFT code and VASP agreed within 0.05 eV on a centre and 1 point on a share nine times in ten, but another choice of orbitals often changes a share by 10 to 60% of itself, and typically moves a centre by 0.1 eV, or by 0.3 for an early metal's d and 0.7 for a metal's p."}, "notes": ["Our DFT code projects the states on free atoms' orbitals, made orthogonal by Löwdin's method, and our own script averages over energy, so counts and shares are approximate.", "A shell's centre is the mean energy of the middle 80% of its filled states, over all its element's atoms, and its marks are the means around their 10% and 90% points. Its count includes its share of the bonds, so a formally empty shell has one too.", "In our tests against measurement (in arXiv:1505.05245 and arXiv:2007.11150), r²SCAN put the d states of Zn and Cd 1.6 to 3.2 eV too high.", "Energies are from the Fermi level, and states are counted down to −12 eV, or −17 for La 5d, Zn 3d, Ga 4s and Ga 4p. A shell may have gaps between its marks, so its centre is a mean and needn't be a level. Weight in a distant band can pull a mark far out, and the centre too.", "Densities of states are of both spins, and are converged to about 5%, except beside narrow peaks and in dips. Those at the Fermi level are averaged over about 0.1 eV, so beside a steep edge they take in its tail.", "The rest of the states lies in shells that aren't named, such as most elements' outer s, or in no orbital, as between the atoms. Most metals' empty p shells aren't projected on, so their neighbours' counts and shares take in part of that weight.", "The d shell of La is wide enough to take in part of the neighbours' states, so its weight in the filled states and at the Fermi level can be too high.", "The f shell of La is empty in the free atom, so its count is mixed in from other states, and its weight in the filled states and at the Fermi level depends much on the projection.", "These states are calculated without spin–orbit coupling, which would split Pt 5d."], "structure": {"cell": {"a": 4.316, "b": 4.295, "c": 10.668}, "sites": [["La", "2a", 0, 0, 0], ["Pt", "2a", 0, 0, 0.3759], ["Zn", "2b", 0, 0.5, 0.2444], ["Ga", "2a", 0, 0, 0.608], ["Ga", "2b", 0, 0.5, 0.7503]], "relaxed_in": "r²SCAN", "starting_structure": "a calculated one from the Alexandria database"}, "values": {"filled_shells": {"La 5d": {"electrons_per_atom": 2.1, "centre_eV": -2.52, "lower_mark_eV": -6.8, "upper_mark_eV": -0.3}, "La 4f": {"electrons_per_atom": 0.2, "centre_eV": -1.76, "lower_mark_eV": -4.8, "upper_mark_eV": -0.2}, "Pt 5d": {"electrons_per_atom": 9.0, "centre_eV": -3.42, "lower_mark_eV": -5.0, "upper_mark_eV": -2.0}, "Zn 3d": {"electrons_per_atom": 9.9, "centre_eV": -7.31, "lower_mark_eV": -7.5, "upper_mark_eV": -6.9}, "Ga 4s": {"electrons_per_atom": 1.2, "centre_eV": -6.57, "lower_mark_eV": -9.1, "upper_mark_eV": -2.0}, "Ga 4p": {"electrons_per_atom": 2.4, "centre_eV": -2.96, "lower_mark_eV": -7.1, "upper_mark_eV": -0.5}}, "states_at_the_fermi_level_per_eV_per_atom": 0.44, "mean_states_per_eV_per_atom_in_ranges_from_the_fermi_level": {"−1.5 to 0 eV": 0.51, "−0.3 to 0 eV": 0.45, "0 to 0.3 eV": 0.46, "0 to 1.5 eV": 0.36}, "shares_at_the_fermi_level_percent": {"La 5d": 33, "Ga 4p": 32, "Pt 5d": 12, "La 4f": 4, "Ga 4s": 4, "Zn 3d": 1, "the rest": 15}, "states_at_the_fermi_level_per_eV_per_atom_of_its_element": {"La 5d": 0.72, "La 4f": 0.097, "Pt 5d": 0.25, "Zn 3d": 0.012, "Ga 4s": 0.042, "Ga 4p": 0.35}}, "ground_state": {"method": "r²SCAN", "program": "our DFT code", "energy_above_hull_meV_per_atom": 25, "magnetic_order": "none"}, "notes_on_the_results": {"notes": ["Within 1.5 eV of the Fermi level the density of states, per eV and atom and averaged over about 0.1 eV, is highest (0.64) at −0.50 eV. Within 1.5 eV of the Fermi level it is lowest (0.25) at +1.35 eV."]}, "run_times": {"this_property": ["Our DFT code, r²SCAN single point with density of states (5 atoms, 9×9×9 k-mesh, 17×17×17 k-mesh for the density of states): 33 s on 16 vCPUs (AMD EPYC)."]}}